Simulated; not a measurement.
{"property": "binding of a point defect to a dislocation", "host": "GaAs", "host_structure": "zinc-blende", "dislocation": "90° Shockley partial", "burgers_vector": "1/6⟨112⟩, 2.31 Å long", "line": "⟨110⟩", "glide_plane": "{111}", "core": "Ga core", "form": "glide set, with the double-period reconstruction", "defect": "Cd in place of Ga", "series": ["Substitutes for Ga, and its vacancy, at the 90° Shockley partial (Ga core; double period) in GaAs, by defect", "Cd in place of Ga at the dislocations of GaAs, by dislocation"], "definition": "The defect's energy in the perfect crystal less that at its best place found at the core, each over the same cell without it, so that a positive value means attraction. The defect is defined by the atoms added and removed, and may take any shape. The main value has the Fermi level at the middle of each method's own gap, and on each side the charge that HSE06 makes stable there, among those found. The cores' own bands keep their filling.", "cell": "A periodic cell of 576 atoms, 16.0 Å long along the line, has two straight dislocations of opposite sign, joined by a ribbon of intrinsic stacking fault. Each lies 20 Å from the nearest other, and the cell was strained to cancel its mean stress, except along the line. The two cores are chemically unlike, and can carry opposite charges, which shifts each one's electrostatic potential. One dislocation takes the defect.", "method": "Plane-wave PAW DFT in our DFT code, at 0 K, with no vibrations or spin–orbit coupling. Every run has a cutoff of 330 eV (the middle of its fade, and below the program's default for many elements), with our DFT code's larger frozen core for As, and Gaussian smearing of 0.01 eV. r²SCAN relaxed the structures, at its own lattice. The values in HSE06 and a dielectric-dependent r²SCAN hybrid (8.6% exact exchange, which is 1/ε∞ in r²SCAN) are single points on those. Each supercell's energy follows our DFT code's search for lower electronic states, magnetic ones included. The reference is a perfect supercell of 576 atoms with the same length along the line. Forces are under 0.02 eV/Å, at the k-point (¼, ¼, ¼). Charged cells have Kumagai and Oba's correction, with r²SCAN's static permittivity (a mean of 13.7), and the two cells are aligned by the potential at the atoms farthest from the cores. A charge counts only where our own test finds its carriers bound to the defect, and not spread through the cell or along a core. A carrier that only a hybrid's own relaxation would trap is missed.", "search": "At the core the learned potential PET-MAD made 64 relaxations, from unlike sites and from random leaps. At each charge of the main search another learned potential relaxed 44 starts. DFT relaxed 22 structures: the lowest of those and some sites picked for their strain or bonding, and at other charges its own lowest and some with a bond opened. The perfect crystal was searched likewise, with 4 in DFT.", "known_errors": "This kind of calculation missed its small check against measurements. In Si, r²SCAN binds neutral O 44% and neutral B 90% more strongly than measured, and neutral Au 53% more weakly, though measurements average over sites. A weaker check of sites, mostly against images of nitride alloys, passed with 9 of 10: in eight cases in GaN, AlN and diamond (four from one experiment) r²SCAN puts the solute on the observed side of the core, as its size alone would, and in GaN it picks the dislocation that gathers more Al, but not the one that gathers more Mg. Binding energies in other hosts, and the charge levels, are unchecked. In 15 repeats, a cell with 1.8 times the atoms changed r²SCAN's binding by 0.025 eV (3%) on average, and by up to 0.08 eV (20%) for a charged dopant in GaAs. In 5, a longer line changed it by 0.016 eV (1%) on average. In 29 random cases, two searches from different seeds, one twice as wide and neither with exchanges of atoms, gave main values within 0.05 eV in 25. For a vacancy and an interstitial in SiC they differed by 0.6 and 0.7 eV (19 and 66%). In 6 cases the energy at some charge differed by over 0.1 eV, so the other charges and the levels are less sure. On 67 bindings in 14 semiconductors, r²SCAN in VASP differed by 0.024 eV (2%) on average, and at most by 0.18 eV (43%), for Cu in InP. That leaves out five in which VASP ended in another spin state, and those in which it gave no value. In 58 tests of r²SCAN, PBEsol and RPBE on small cells, these settings gave forces within 0.5% of those at 600 eV with the default cores.", "doubts": ["A charged defect's binding here includes the electrostatic potential of a charged line, which depends on the distance to the other core, and in a real crystal on its screening."], "charge": {"at_the_core": 1, "in_the_perfect_crystal": -1}, "binding_energy_eV": {"r²SCAN": 0.33, "HSE06": 0.42, "dielectric-dependent r²SCAN hybrid": 0.33}, "agreement": "All find attraction. They span 0.09 eV, or 25% of their mean size.", "by_charge": {"+3": {"r²SCAN at the core": "3 As at 2.53–2.58 Å, 0.0 μB, but not stable while the clean core is neutral, so the core itself may hold these carriers", "r²SCAN in the perfect crystal": "not calculated"}, "+2": {"r²SCAN at the core": "3 As at 2.54–2.56 Å, 1.0 μB, but not stable while the clean core is neutral, so the core itself may hold these carriers", "r²SCAN in the perfect crystal": "not calculated"}, "+1": {"r²SCAN at the core": "4 As + 1 Ga at 2.59–3.16 Å, 0.0 μB", "r²SCAN in the perfect crystal": "leaves holes in a band"}, "0": {"r²SCAN at the core": "4 As at 2.61–2.64 Å, 1.0 μB", "r²SCAN in the perfect crystal": "leaves holes in a band"}, "−1": {"r²SCAN at the core": "4 As at 2.62–2.64 Å, 0.0 μB", "r²SCAN in the perfect crystal": "4 As at 2.58 Å, 0.0 μB", "binding_eV": {"r²SCAN": 0.23, "HSE06": 0.22}}}, "charge_levels": {"about": "Transitions between the charges that count, in eV above the perfect crystal's valence edge, so with no shallow, hydrogen-like ones. HSE06 has only the charges that r²SCAN makes stable in or near its gap, at the core or in the crystal. The core's are given only within the window in which the clean core stays neutral, as judged by the clean array's bands and by opening a bond to trap two carriers. Here it's narrowed by a deeper trap, which separate runs found by relaxing a guest's charged form without the guest.", "r²SCAN": {"crystal's_gap": 0.96, "in_the_perfect_crystal": "none found", "window": [0.25, 0.82], "at_the_core": {"+1/−1": 0.53}, "binding_eV_with_the_Fermi_level_at_the_window's_ends": [0.79, 0.23]}, "HSE06": {"crystal's_gap": 1.36, "in_the_perfect_crystal": "none found", "window": [0.48, 1.19], "at_the_core": {"+1/−1": 0.78}, "binding_eV_with_the_Fermi_level_at_the_window's_ends": [0.82, 0.22]}}, "by_place": {"about": "r²SCAN's binding at each unlike place that it relaxed, with the charge −1 there and in the perfect crystal. It leaves out 3 where the defect didn't hold that charge or the other dislocation changed, which may be lower.", "columns": ["x from the core's middle (Å)", "y", "the clean site's volume (% over the crystal's)", "nearest atoms", "binding (eV)"], "rows": [[-0.2, -2.8, 6.9, "4 As at 2.62–2.64 Å", 0.23], [3.5, -2.8, 2.9, "4 As at 2.60–2.63 Å", 0.14], [9.2, -9.4, 0.1, "4 As at 2.57–2.58 Å", 0.01, "between the dislocations"], [2.1, 3.8, -5.1, "4 As at 2.55–2.57 Å", -0.61]]}, "structures_in_r²SCAN": {"about": "Of the main states. Atoms are given in Å from the guest, with z along the line, and at the core y normal to {111}. The crystal's nearest neighbours are 2.45 Å apart. A Löwdin charge depends on its basis, and suits only a comparison of the two places.", "clean_core": {"period_ang": 8.02, "in_8.02_ang_of_line": {"rings_of_3_4_5_or_7_atoms": {"5": 4, "7": 8}, "atoms_without_their_four_usual_neighbours": {"Ga bonded to 3 As and 1 Ga": 4}}, "shortest_and_longest_bonds_ang": {"Ga–As": [2.4, 2.6], "Ga–Ga": [2.47, 2.47]}, "least_and_greatest_bond_angle_deg": [92, 136]}, "at_the_core": {"ang_from_the_core's_middle": 2.6, "side": "level with its middle", "clean_site's_Voronoi_volume_percent_over_the_crystal's": 3.8, "clean_site's_neighbours": {"As": 3, "Ga": 1}, "electron's_potential_energy_at_the_clean_site_over_the_far_atoms'_eV": 0.72, "nearest_atoms": "4 As + 1 Ga at 2.59–3.16 Å", "ang_off_its_site": 0.45, "host_atoms_that_moved_over_0.3_bonds": 1, "Lowdin_charge_e": 1.26, "moment_added_to_the_cell_muB": 0.0, "charge_correction_eV": 0.05, "atoms": ["Cd 0.00 0.00 0.00", "As 1.41 -0.91 -1.97", "As 0.63 2.53 0.01", "As 1.38 -0.90 2.06", "As -3.00 -0.79 -0.26", "Ga -2.52 0.21 1.89", "Ga -0.38 3.31 -2.03", "Ga -0.38 3.35 2.03", "Ga 1.08 -3.32 -1.98", "Ga 1.07 -3.32 2.05", "Ga 0.50 -0.09 -4.02", "Ga 0.46 -0.06 4.11", "As -2.67 2.52 -2.07", "Ga 3.75 -0.07 -1.95", "Ga -2.69 -3.27 -0.01", "Ga 3.72 -0.08 2.02", "Ga -3.26 0.23 -2.72", "As -2.71 2.60 2.01", "Ga 2.94 3.24 0.03"]}, "in_the_perfect_crystal": {"nearest_atoms": "4 As at 2.58 Å", "ang_off_its_site": 0.0, "host_atoms_that_moved_over_0.3_bonds": 0, "Lowdin_charge_e": 1.29, "moment_added_to_the_cell_muB": 0.0, "charge_correction_eV": 0.06, "atoms": ["Cd 0.00 0.00 0.00", "As 1.22 -0.86 2.10", "As 1.22 -0.86 -2.10", "As 0.00 2.58 0.00", "As -2.43 -0.86 0.00", "Ga 0.03 -0.02 4.02", "Ga 0.03 -0.02 -4.02", "Ga -3.50 -0.02 -2.00", "Ga -3.50 -0.02 2.00", "Ga -1.15 3.31 2.00", "Ga -1.15 3.31 -2.00", "Ga 2.31 3.31 0.00", "Ga -2.35 -3.28 0.00", "Ga 3.48 -0.02 2.03", "Ga 3.48 -0.02 -2.03", "Ga 1.18 -3.28 2.03", "Ga 1.18 -3.28 -2.03"]}}, "run_times": ["r²SCAN relaxation of the host alone in the dipole's cell, with a search for lower electronic states, in our DFT code (576 atoms): 49 s on one H100.", "a search of a defect's sites and shapes, with the learned potential PET-MAD, 2 runs (576 atoms): 208 to 284 s each on 16 vCPUs (AMD EPYC).", "r²SCAN relaxation of the defect in the dipole's cell, with a search for lower electronic states, in our DFT code, 22 runs (576 atoms): 47 to 694 s each on one H100.", "relaxations with a learned potential, and not DFT, 8 runs (576 atoms): 4 to 14 s each on one shared H100.", "r²SCAN relaxation of the host after the guest has left, in the dipole's cell, with a search for lower electronic states, in our DFT code, 2 runs (576 atoms): 60 to 67 s each on one H100.", "HSE06 single point of the defect in the dipole's cell, with a search for lower electronic states, in our DFT code, 3 runs (576 atoms): 102 to 105 s each on one H100.", "HSE06 single point of the host alone in the dipole's cell, with a search for lower electronic states, in our DFT code (576 atoms): 87 s on one H200.", "r²SCAN relaxation of carriers that the clean core traps, in the dipole's cell, with a search for lower electronic states, in our DFT code, 2 runs (576 atoms): 49 to 93 s each on one H200.", "HSE06 single point of carriers that the clean core traps, in the dipole's cell, with a search for lower electronic states, in our DFT code (576 atoms): 87 s on one H200.", "dielectric-dependent r²SCAN hybrid single point of the defect in the dipole's cell, with a search for lower electronic states, in our DFT code (576 atoms): 129 s on one H100.", "dielectric-dependent r²SCAN hybrid single point of the host alone in the dipole's cell, with a search for lower electronic states, in our DFT code (576 atoms): 120 s on one H200.", "r²SCAN relaxation of the host alone in the perfect supercell, with a search for lower electronic states, in our DFT code (576 atoms): 41 s on one H100.", "r²SCAN relaxation of the defect in the perfect supercell, with a search for lower electronic states, in our DFT code, 4 runs (576 atoms): 44 to 88 s each on one H100.", "HSE06 single point of the defect in the perfect supercell, with a search for lower electronic states, in our DFT code (576 atoms): 101 s on one H100.", "HSE06 single point of the host alone in the perfect supercell, with a search for lower electronic states, in our DFT code (576 atoms): 87 s on one H200.", "dielectric-dependent r²SCAN hybrid single point of the defect in the perfect supercell, with a search for lower electronic states, in our DFT code (576 atoms): 128 s on one H100.", "dielectric-dependent r²SCAN hybrid single point of the host alone in the perfect supercell, with a search for lower electronic states, in our DFT code (576 atoms): 114 s on one H200."]}